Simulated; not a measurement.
{"formula": "AgBiSe2", "space_group": "R-3m", "property": "surface energy and band edges", "of": {"face": "(1 0 -1 1)", "termination": "half a plane of Bi, with Se at 0.88 Å beneath it as cut"}, "method": {"name": "r²SCAN on a slab, with HSE06 for the band edges that are marked so", "program": "dft", "known_error": "In our tests on ten faces, ionisation energies were on average 0.4 eV off in HSE06 and 0.8 in r²SCAN, and up to 1.1 and 1.7 too low (MgO), and seven faces' affinities 0.3 and 0.4 eV off on average, and up to 0.9 and 1.2; the surface energy is untested."}, "notes": ["The cut leaves half of one plane on each side, and a face that ends in a whole plane can have very different values.", "The cut breaks 10.7 Bi–Se (2.96 Å) and 7.2 Ag–Se (2.88 Å) bonds per nm², for the two new faces together.", "The slab is bare and stoichiometric. A learned potential (PET-OMat) chose its cut and starting positions, from which r²SCAN relaxed it, with its middle held. A reconstruction may have been missed.", "The remaining notes are on the crystal's structure and ground state.", "A measured crystal that otherwise matches it is reported with a distortion to a lower symmetry, which the calculated one lacks.", "r²SCAN puts Cu's and Ag's filled d levels too high, so such a compound's gap is typically 0.6 to 1.1 eV too narrow, and can close.", "With spin–orbit coupling a gap in r²SCAN is usually too narrow, so it needn't be nearer the real one than the gap without."], "caution": "Some of these results are doubtful; see the notes after them.", "structure": {"cell": {"a": 4.172, "c": 19.783}, "sites": [["Ag", "3a", 0, 0, 0], ["Bi", "3b", 0, 0, 0.5], ["Se", "6c", 0, 0, 0.2538]], "relaxed_in": "r²SCAN", "starting_structure": "a calculated one from the Materials Project", "slab": {"atoms": 48, "thickness_A": 21.3, "surface_cell": {"a": 7.02, "b": 8.34, "gamma": 72.7}}}, "values": {"surface_energy_J_per_m2": 0.41, "ionisation_energy_eV": 4.21, "electron_affinity_eV": 3.72, "ionisation_energy_hse06_eV": 4.39, "electron_affinity_hse06_eV": 3.67, "gap_at_face_eV": 0.49, "tensile_surface_stress_averaged_over_directions_N_per_m": 0.2, "outer_atoms_move_out_from_slab_middle_A": {"Bi": -0.15}}, "ground_state": {"method": "r²SCAN", "program": "dft", "energy_above_hull_meV_per_atom": 0, "magnetic_order": "none"}, "notes_on_the_results": {"notes": ["The surface stress isn't converged with thickness: a thinner slab gives 0.4 N/m.", "The values leave out spin–orbit coupling, which takes the crystal's gap from 0.49 to 0.22 eV, and can move both band edges.", "Another cut of this face gives 0.39 J/m².", "Another cut of this face, which the learned potential puts about as low or lower, wasn't calculated to the end or failed a check.", "The remaining notes are on the crystal's structure and ground state.", "Learned potentials relaxed some other structures of this formula and put them higher, and DFT didn't calculate them, so one may still be lower."]}, "run_times": {"this_property": ["The learned potential PET-OMat, first guess at the structure, which DFT may not use (4 atoms): 9 s on 4 vCPUs (Intel Xeon).", "The learned potential PET-OMat, screening and relaxations of candidate slabs, 3 runs (at most 128 atoms): from 30 s (1 face) to 4.6 min (13 faces) on 16 vCPUs, summing to 6.0 min.", "r²SCAN relaxation in a fixed cell, 8 runs (cell with vacuum): from 16 s (20 atoms, 18 k-points, 6 steps) to 94 s (48 atoms, 12 k-points, 9 steps) on 16 vCPUs (AMD EPYC), summing to 6.5 min.", "r²SCAN single point, 9 runs: from 18 s (4 atoms, 336 k-points) to 53 s (32 atoms, 8 k-points, cell with vacuum) on 4 vCPUs (AMD EPYC), summing to 4.1 min.", "r²SCAN single point, 10 runs: from 15 s (32 atoms, 6 k-points, cell with vacuum) to 4.0 min (48 atoms, 56 k-points, cell with vacuum) on 16 vCPUs (AMD EPYC), summing to 8.8 min.", "r²SCAN single point with band energies, 4 runs (cell with vacuum): from 32 s (24 atoms, 28 k-points, bands at 26 k-points) to 86 s (48 atoms, 16 k-points, bands at 20 k-points) on 16 vCPUs (AMD EPYC), summing to 4.0 min.", "r²SCAN single point with band energies (4 atoms, 196 k-points, bands at 1 k-point): 6 s on 4 vCPUs (AMD EPYC).", "HSE06 single point with band energies (4 atoms, 196 k-points, bands at 7 k-points): 23 s on 16 vCPUs (AMD EPYC).", "HSE06 single point, 5 runs: from 22 s (4 atoms, 196 k-points) to 2.6 h (32 atoms, 8 k-points, cell with vacuum) on 16 vCPUs (AMD EPYC), summing to 4.5 h.", "Together these used 79 vCPU-hours.", "These runs were for 5 cuts of its faces together."]}}